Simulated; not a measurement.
{"formula": "Sr3Pd4Ga2", "space_group": "C2/m", "property": "optical response and colour of a metal", "method": {"name": "r²SCAN", "program": "dft", "known_error": "In our tests on 21 metals, its reflectance near 633 nm missed the measured one by 4 percentage points in the median, but by 19 to 28 in copper, TiN and AuAl₂, and in an earlier test by 38 in VN."}, "notes": ["The spectrum is that of independent particles, without local fields or spin–orbit coupling. The free electrons' damping isn't calculated, but taken as 0.1 eV. The transitions between bands are smeared by 0.1 eV, and their lifetimes, which would smooth peaks and dips, are left out.", "A reflectance is a flat surface's at normal incidence, and the colour is that of its mirror reflection in daylight. They and ε are means over polarisations. The film is free-standing and has that mean ε, and the sunlight is AM1.5G. The sphere is far smaller than the wavelength, and a value for a range is a mean over photon energy.", "The lowest plasmon is taken as the first energy at which ε₁ rises through zero with an ε₂ under 2, or under 5 if that zero is sharp. The strongest peak of energy loss can lie far higher."], "structure": {"cell": {"a": 11.074, "b": 4.355, "c": 8.84, "beta": 101.11}, "sites": [["Sr", "2a", 0, 0, 0], ["Sr", "4i", 0.3796, 0, 0.6163], ["Pd", "4i", 0.0931, 0, 0.6435], ["Pd", "4i", 0.2689, 0, 0.9132], ["Ga", "4i", 0.3169, 0, 0.2136]], "relaxed_in": "r²SCAN", "starting_structure": "a calculated one from the Alexandria database"}, "values": {"unscreened_plasma_energy_of_free_electrons_eV": 4.06, "least_unscreened_plasma_energy_over_polarisations_eV": 2.21, "polarisation_of_plasmon_and_onset": "in the direction in which the crystal conducts best", "lowest_plasmon_eV": 6.91, "interband_onset_eV": null, "reflectance_percent": {"450 nm": 45, "550 nm": 54, "633 nm": 62, "650 nm": 64}, "permittivity_at_633_nm": {"ε1": -6.5, "ε2": 8.0}, "interband_ε2": {"0.5 eV": 74, "0.75 eV": 44, "1 eV": 33, "1.25 eV": 19, "1.5 eV": 12, "2 eV": 7.6, "3 eV": 5.8, "5 eV": 3.9}, "plasmonic_quality_−ε1/ε2_at_633_nm": 0.81, "colour_CIELAB": {"L*": 79, "a*": 2, "b*": 9, "C*": 10}, "sunlight_absorbed_by_an_opaque_piece_percent": 37, "daylight_through_a_10_nm_film_percent": 47, "width_of_hyperbolic_range_eV": 0.0, "absorption_of_a_small_sphere_in_water_um2_per_um3": {"400 to 700 nm": 31, "700 to 1350 nm": 5.3}, "mean_interband_ε2_from_800_to_2500_nm": 33}, "ground_state": {"method": "r²SCAN", "program": "dft", "energy_above_hull_meV_per_atom": 11, "magnetic_order": "none"}, "notes_on_the_results": {"notes": ["The free electrons' plasma energy is 4.06 eV (5.6 along b, 3.6 at 27° from c and 2.2 at 16° from a). The plasmon is given for light polarised in the direction in which the crystal conducts best. With the transitions between bands, the lowest plasmon lies at 6.91 eV, where that polarisation's ε₁ rises through zero and ε₂, with the free electrons' part, is 1.9.", "For light polarised in the direction in which the crystal conducts best, the ε₂ of the transitions between bands is already over 1 at 0.3 eV, the lowest energy that is looked at, so no onset is given. A clear window, in which it stays under 1 just above the plasmon, is looked for only where the plasmon lies under 5 eV.", "At 633 nm, by axis, ε is −12 + 6.4i along b, −8.2 + 7.6i at 26° from c and 0.61 + 9.9i at 15° from a. Depending on the polarisation, the reflectance runs from 41 to 78%, a contrast of 37 points.", "The absorption of a small sphere of it in water has no strong, clear peak between 0.5 and 5 eV, but rises to 87 μm² per μm³ by 5 eV. The sphere's plasmon needs ε₁ near −3.5 and a small ε₂.", "From 1.38 eV to 4.71 eV, ε₁ is negative for one polarisation and positive for another, and that is the widest of several such stretches. But to count as hyperbolic it has to be larger in size than ε₂ in both, and no such range is 0.05 eV wide. Within that stretch it comes nearest at 3.53 eV, where ε is −3.0 + 5.8i at 39° from c and 3.3 + 6.5i at 28° from a."]}, "run_times": {"this_property": ["r²SCAN single point with independent-particle optics (9 atoms, 300 k-points, 160 bands, k·p interpolation between the k-points): 3.0 min on 4 vCPUs (AMD EPYC)."]}}